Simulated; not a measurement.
{"formula": "CsCuInP6O18", "space_group": "P-1", "property": "band gap", "method": {"name": "HSE06, without phonons or spin–orbit coupling", "program": "dft", "known_error": "In our tests on nine magnetic oxides of copper, HSE06's gap was always wider than the measured one, by 1.4 eV on average."}, "notes": ["The least direct gap is taken within one spin.", "Excitations within a partly filled d shell can absorb light far below this gap.", "HSE06 with spin–orbit coupling isn't set up here for magnets.", "Spin–orbit coupling, which is left out, may change this gap.", "Coordinates of k are in the reciprocal axes of the conventional cell.", "The remaining notes are on the crystal's structure and ground state.", "r²SCAN can choose the wrong magnetic order, or give one to a crystal that really has none."], "caution": "The crystal's structure or ground state is in some doubt; see the notes after the results.", "values": {"band_gap_eV": 4.5, "gap_type": "indirect, but nearly direct", "valence_top_at": "zone-boundary point k = (0, 0.5, −0.5)", "conduction_bottom_at": "zone-boundary point k = (0.5, 0.5, 0)", "least_direct_gap_eV": 4.53, "least_direct_gap_at": "zone-boundary point k = (0.5, 0, 0)", "band_gap_with_spin_orbit_eV": null, "sizes_of_the_largest_moments_within_atomic_spheres_μB": {"Cu": 0.81}}, "structure": {"cell": {"a": 5.146, "b": 8.9, "c": 9.391, "alpha": 86.45, "beta": 74.24, "gamma": 73.67}, "sites": [["Cs", "1a", 0, 0, 0], ["Cu", "1e", 0.5, 0.5, 0], ["In", "1f", 0.5, 0, 0.5], ["P", "2i", 0.06, 0.5412, 0.8013], ["P", "2i", 0.1005, 0.7575, 0.5455], ["P", "2i", 0.4998, 0.7571, 0.2503], ["O", "2i", 0.1703, 0.6067, 0.6399], ["O", "2i", 0.1769, 0.8891, 0.6021], ["O", "2i", 0.1841, 0.5974, 0.9069], ["O", "2i", 0.1934, 0.2086, 0.4673], ["O", "2i", 0.1945, 0.3588, 0.7645], ["O", "2i", 0.2507, 0.4256, 0.1653], ["O", "2i", 0.3156, 0.6901, 0.3924], ["O", "2i", 0.401, 0.7462, 0.1191], ["O", "2i", 0.4802, 0.0854, 0.7113]], "relaxed_in": "r²SCAN", "starting_structure": "a calculated one from the Materials Project"}, "ground_state": {"method": "r²SCAN", "program": "dft", "energy_above_hull_meV_per_atom": 0, "band_gap_eV": 1.45, "magnetic_order": "ferromagnetic", "kind_of_order_is_decided_in_this_method": false}, "notes_on_the_results": {"notes": ["Both edges belong to the minority spin.", "The remaining notes are on the crystal's structure and ground state.", "The crystal's relaxation began in space group P1 with 27 atoms in the primitive cell, and ended within 0.03 Å of the higher symmetry of space group P-1.", "The magnetic order is undecided, since the lowest states are too close to rank with confidence.", "The gap depends on the order: in r²SCAN and on the same k-points, another state, with opposed spins and no net moment, has a gap that is 0.11 eV wider."]}, "run_times": {"this_property": ["HSE06 single point with band energies (27 atoms, 20 k-points, bands at 7 k-points, spin-polarised): 3.0 min on 16 vCPUs (Intel Xeon)."]}}